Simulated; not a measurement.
{"formula": "CuHg2AlS4", "space_group": "I-4", "property": "point defect", "of": {"defect": "Li on Hg's site", "site": ["Hg", "2c", 0, 0.5, 0.25]}, "method": {"name": "r²SCAN supercell at one k-point, searched from several starting structures in PBEsol, corrected for its size, and set against HSE06's band edges", "program": "VASP 6.6.1, with our DFT code for the band edges and the permittivity, and pydefect 0.10.1 for the correction", "known_error": "Twenty-four acceptors' levels were 0.26 eV from measured ones on average, and mostly too deep; formation energies were 0.5 eV off for Schottky and Frenkel pairs, nearly all in halides, and a like calculation of neutral oxygen vacancies was 0.8 eV off."}, "notes": ["Only the nearest neighbours are listed, so longer bonds may be left out.", "The remaining notes are on the crystal's structure and ground state.", "r²SCAN puts Cu's and Ag's filled d levels too high, so such a compound's gap is typically 0.6 to 1.1 eV too narrow, and can close."], "caution": "Some of these results are doubtful; see the notes after them.", "values": {"host_band_gap_eV": 1.33, "stable_charges": [0, -1], "transition_levels": [{"charges": "0/-1", "above_valence_band_eV": 0.05, "below_conduction_band_eV": 1.29, "kind": "shallow acceptor"}], "formation_energy_with_fermi_level_at_valence_band_top_eV": {"0": 0.84, "-1": 0.89}, "formation_energy_with_fermi_level_in_mid_gap_eV": 0.22, "growth_for_these_energies": {"favours_the_defect": "most", "chemical_potentials_from_elements_at_0_K_eV": {"Li": -2.63, "Hg": -0.48}, "in_equilibrium_with": ["the phases into which the crystal would decompose, in its place", "solid HgS from the Materials Project", "solid CuAlS₂ from the Materials Project", "solid Cu₃AlS₄ from our own calculations", "solid LiAlS₂ from the Materials Project"]}}, "structure": {"cell": {"a": 5.648, "c": 10.938}, "sites": [["Cu", "2a", 0, 0, 0], ["Hg", "2b", 0, 0, 0.5], ["Hg", "2c", 0, 0.5, 0.25], ["Al", "2d", 0, 0.5, 0.75], ["S", "8g", 0.2057, 0.2531, 0.8745]], "relaxed_in": "r²SCAN", "starting_structure": "a calculated one from the Alexandria database"}, "ground_state": {"method": "r²SCAN", "program": "our DFT code", "energy_above_hull_meV_per_atom": 16, "magnetic_order": "none"}, "notes_on_the_results": {"notes": ["Charges from +1 to −1 were calculated, in a supercell of 48 atoms whose images lie 10.5 Å apart. There, at one mean-value k-point, away from Γ, VASP relaxed nine defect structures with PBEsol, and then, with r²SCAN, the best at each charge that the defect held. A relaxation stops, often at its first step in the second functional, once it is predicted to gain under 4 meV more in the first or 8 meV in the second, and that gain is counted. One that runs out of steps may have up to 50 meV left. The size correction (after Kumagai and Oba) uses a static permittivity of 14.1 to 19.0 by axis, from our DFT code's perturbation theory with r²SCAN. That functional gives this crystal a direct gap of only 0.50 eV, so the permittivity is a rough one, from a coarse k-mesh that avoids the points of high symmetry. Of two sites it is on the one that is lowest at a charge of −1, by 0.06 eV in PBEsol. Its other charges were started only there, and on another site its levels may differ.", "Aligned by the mean electrostatic potential, HSE06's valence-band top lies 0.64 eV below r²SCAN's, and its conduction-band bottom 0.18 eV above r²SCAN's, whose gap is 0.51 eV with the supercell's settings. These values leave out spin–orbit coupling, which narrows the ground state's gap by 0.03 eV. Unless it is said below, a deep level stays put while those edges move, so its depth changes by that edge's shift.", "The level (0/−1) is shallow: no deeper state of its hole was found by a search that began in PBEsol, and a hydrogen-like model with a calculated band mass of 0.87 free-electron masses binds it by roughly 0.049 eV.", "At a charge of −1, it has 4 S at 2.48 Å, where Hg had 4 S at 2.58 Å.", "These energies put the crystal 16 meV per atom above its competing phases of other formulas, which is within the functional's error, so it is taken as level with them, which narrows the chemical potentials' range or fixes them.", "With the Fermi level less than 0.44 eV below the conduction-band bottom its energy is below zero, so it would form until it had pushed the Fermi level back."]}, "run_times": {"this_property": ["Our DFT code, r²SCAN single point (8 atoms, 4×4×4 k-mesh): 11 s on 4 vCPUs (Intel Xeon Platinum 8259CL).", "Our DFT code, HSE06 single point with band energies (8 atoms, 5×5×5 k-mesh, bands at 1 k-point): 36 s on 16 vCPUs (AMD EPYC).", "Our DFT code, r²SCAN single point with band energies (8 atoms, 5×5×5 k-mesh, bands at 4 k-points): 7 s on 4 vCPUs (Intel Xeon).", "Our DFT code, r²SCAN DFPT permittivity and Born charges with their ground state (8 atoms, 4×4×4 k-mesh): 10 min on 4 vCPUs (Intel Xeon Platinum 8259CL).", "Our DFT code, r²SCAN DFPT Γ-point phonons with their ground state (8 atoms, 4×4×4 k-mesh): 30 min on 4 vCPUs (Intel Xeon Platinum 8259CL).", "pydefect, finite-size charge corrections, 8 runs: 2 to 4 s each on 4 vCPUs, summing to 22 s.", "Its runs, timed or not, include those on the perfect crystal, and any on an element, but not those behind its hull of competing phases."]}}